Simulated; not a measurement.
{"formula": "CsK2TcBr8", "space_group": "P2/m", "property": "Bader charges", "method": {"name": "r²SCAN+rVV10, with Bader's analysis of the density", "program": "our DFT code", "known_error": "In our tests on over 100 crystals, our DFT code's and VASP's mean charges of an element differed by 0.01 e in the median, and by about 0.3 e at most, in perchlorates, where our DFT code's match a calculation with all the electrons."}, "notes": ["Sites are numbered by element in the order of the structure's list, and are given only where an element's atoms differ by 0.05 e or more.", "A Bader charge is not an oxidation state: in a salt it's usually smaller, and in an alloy it also counts how the atoms share the space.", "Our own script averages the atoms' charges, and gives any maximum of the density on a bond between two like atoms of a non-metal or metalloid to those atoms.", "The remaining notes are on the crystal's structure and ground state.", "Without a U, the gap in r²SCAN+rVV10 of a compound with moments on an open d shell can be several times too narrow.", "r²SCAN+rVV10 can choose the wrong magnetic order, or give one to a crystal that really has none."], "structure": {"cell": {"a": 5.999, "b": 7.109, "c": 9.4, "beta": 107.95}, "sites": [["Cs", "1a", 0, 0, 0], ["K", "2n", 0.3358, 0.5, 0.684], ["Tc", "1c", 0, 0, 0.5], ["Br", "2m", 0.3543, 0, 0.7313], ["Br", "2n", 0.2477, 0.5, 0.0039], ["Br", "4o", 0.1729, 0.2493, 0.3755]], "relaxed_in": "r²SCAN+rVV10", "starting_structure": "a calculated one from the Alexandria database"}, "values": {"mean_charges_e": {"Cs": 0.87, "K": 0.85, "Tc": 1.43, "Br": -0.5}, "charges_of_unlike_sites_e": {"Br1": -0.53, "Br2": -0.42, "Br3": -0.53}, "mean_basin_volumes_Å3": {"Cs": 38.6, "K": 20.6, "Tc": 13.8, "Br": 35.9}}, "ground_state": {"method": "r²SCAN+rVV10", "program": "our DFT code", "energy_above_hull_meV_per_atom": 44, "magnetic_order": "antiferromagnetic"}, "run_times": {"this_property": ["Our DFT code, r²SCAN+rVV10 single point with Bader charges (24 atoms, 60 k-points, spin-polarised): 57 s on 16 vCPUs (Intel Xeon)."]}}